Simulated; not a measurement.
{"formula": "NiGe2", "space_group": "Fm-3m", "property": "plasma frequency and Fermi velocity", "method": {"name": "r²SCAN", "program": "The DFT code and BoltzTraP2 26.3.1", "known_error": "In our tests on 28 metals, its plasma frequencies missed the measured ones by 13% in the median and were mostly too high, most of all in the magnets Fe and FeSn, at 1.7 and 2.6 times the measured."}, "notes": ["BoltzTraP2 interpolated the bands from 145 irreducible k-points. The sums over the Fermi surface are at 300 K, without spin–orbit coupling. The plasma frequency is Drude's, unscreened. All electrons are taken to have one mean free path λ, which isn't calculated. Correlations that make electrons heavier are left out."], "values": {"plasma_frequency_eV": 6.59, "rms_fermi_velocity_1e5_m_per_s": 8.59, "resistivity_times_mean_free_path_1e-16_ohm_m2": 10.3}, "structure": {"cell": {"a": 5.682}, "sites": [["Ni", "4a", 0, 0, 0], ["Ge", "8c", 0.25, 0.25, 0.25]], "relaxed_in": "r²SCAN", "starting_structure": "a calculated one from the Alexandria database"}, "ground_state": {"method": "r²SCAN", "program": "dft", "energy_above_hull_meV_per_atom": 63, "magnetic_order": "none"}, "notes_on_the_results": {"notes": ["On their own k-mesh, these sums have 0.34 states per eV and atom at the Fermi level."]}, "run_times": {"this_property": ["r²SCAN single point with band energies, 3 runs (3 atoms, 1,024 k-points): from 7 s (bands at 72 k-points) to 9 s (bands at 320 k-points) on 4 vCPUs (Intel Xeon), summing to 24 s.", "BoltzTraP2, band interpolation and Boltzmann transport, 2 runs (3 atoms, 3 bands): 8 s (72 irreducible k-points) and 9 s (145 irreducible k-points) on 4 vCPUs (AMD EPYC).", "Together these used 2.7 vCPU-minutes."]}}